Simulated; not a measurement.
{"formula": "CaO", "space_group": "Fm-3m", "property": "the elastic constants, and the bulk, shear and Young's moduli", "method": {"name": "small strains, starting from the crystal as relaxed in r²SCAN+rVV10", "program": "our DFT code", "run_in": "r²SCAN+rVV10", "as_run": ["Our DFT code strained the relaxed crystal, in r²SCAN+rVV10."], "in_general": "The cell is strained slightly along each independent direction, its atoms are relaxed, and the elastic constants are read from the stresses, in the ground state's own method and magnetic order. The moduli are Hill's means for a dense polycrystal at 0 K. They say how a perfect crystal gives at first, and nothing of when it yields or breaks. Our DFT code, VASP or ABINIT gives the forces and stresses, and our own scripts fit the constants to them. Outside our DFT code they also relax the atoms, and they correct VASP's stress for its cutoff."}, "notes": ["Our DFT code strained the relaxed crystal, in r²SCAN+rVV10."], "structure": {"cell": {"a": 4.78}, "sites": [["Ca", "4a", 0, 0, 0], ["O", "4b", 0.5, 0.5, 0.5]], "relaxed_in": "r²SCAN+rVV10", "starting_structure": "a measured one from the Crystallography Open Database"}, "values": {"bulk_modulus_in_GPa": 120, "shear_modulus_in_GPa": 84, "Young's_modulus_in_GPa": 204}, "notes_on_the_results": {"notes": ["Elastic constants in GPa (atoms relaxed under strains of about 1%): C₁₁ = 242, C₁₂ = 59.1, C₄₄ = 79.3.", "A polycrystal, by Hill's mean: bulk modulus 120 GPa, shear modulus 84.0 GPa, Young's modulus 204 GPa, Poisson's ratio 0.22."]}, "run_times": {"this_calculation": ["Our DFT code, r²SCAN+rVV10 relaxation in a fixed cell for the elastic constants, 2 runs (2 atoms, 9×9×9 k-mesh, 1 step): 3 to 10 s each on 4 vCPUs (Intel Xeon)."]}}